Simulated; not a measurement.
{"film": "amorphous In–Zn oxide (In:Zn = 5:1)", "defect": "one added H", "method": "Plane-wave PAW DFT in VASP 6.6.1, with the potentials In_d, Ga_d_GW, Zn, O and H, at 450 eV, in a periodic amorphous cell of about 72 metal atoms, made self-consistent at the one k-point (¼, ¼, ¼). Each run begins with a rough one in PBEsol, which in a charged cell gives a BRMIX warning, as it starts from neutral atoms. Every run is a single point at a structure that r²SCAN relaxed in our DFT code, in a cell that a learned potential had quenched. A defect's structure is a minimum from a search about one site. It needn't be the lowest there, nor its charge the stable one. The cell has one defect for about 100 O, and a uniform background cancels any charge. Its O are matched to the perfect film's by the least movement, which also names any vacant site, and a distance from the defect is from the nearest of that site and its H. r²SCAN and LAK are meta-GGAs, and HSE06 is a screened hybrid. A shift is a core electron's binding energy, as XPS sees it, less its element's mean in the perfect cell. An initial-state shift has no hole, and is that of the depth of r²SCAN's 1s level, for the metals too. A shift with the hole comes from the cost in total energy of taking an electron from one atom's O 1s, In 3d, Ga 2p or Zn 2p shell and out of the cell, while the valence electrons relax, without spin, and the atoms and the other core electrons are held. That cost less the 1s level's depth is set against its mean over eight O, or two atoms of that metal, drawn at random from the perfect cell, and the difference is added to the initial-state shift. A defect's cell is aligned with the perfect one on the levels of the half of the atoms that lie furthest from the defect. The atoms described are any hydroxyl's O, the nearest metal to any H on metal and, where electrons are trapped, the nearby metal or pair of metals whose spheres gain most s electrons in r²SCAN. Beside an H, those must also match the metals that hold the electrons in our DFT code. If that leaves no O or no metal, the most changed one is added, which is that within 4 Å whose 1s level the defect moves most, up or down. In, Ga and Zn count as bonded to O within 2.65, 2.35 and 2.5 Å, and to H within 2.45, 2.2 and 2.25, and H to O within 1.3.", "film's_making": "The film is modelled by 7 cubic, periodic and stoichiometric cells of 174 atoms, with no surface and no hydrogen of their own. A learned potential cooled each from a melt, at 30 K/ps from 1,900 to 700 K, at no pressure. Most compositions were cooled more slowly, but those like this one then tend to crystallise. 1 more of this film's cells was dropped for beginning to crystallise. r²SCAN relaxed the cells to zero pressure, though a cube keeps a shear stress of about 1 GPa, and aged them: it put a vacancy (neutral, and +2) or a proton at each O, or a hydride beside each metal atom, relaxed, undid that and relaxed again, and kept any form that was over 0.04 eV lower with no O–O or metal–metal bond. A wider search can still find lower ones. A sputtered or ALD film isn't made so, and its structure may differ.", "known_errors": "An initial-state shift can have the wrong sign beside a defect: in our first 450 or so defects, r²SCAN's hole added 0.4 to 1.0 eV at a hydroxyl, and took 0.3 to 1.0 eV from a metal with trapped electrons, 0.2 ± 0.1 from a hydride's metal and 0.1 ± 0.2 from an O beside a vacancy. Beside a charged defect that was alone, with no free carriers, the shifts would be roughly 0.2 eV higher for each positive charge and lower for each negative one, which can be 100% of them, and that isn't added. The few drawn atoms leave the zero of the shifts with a hole unsure by about 0.04 eV, or 8% of a shift of 0.5 eV. In five defects' cells, a cutoff of 600 eV or four k-points moved r²SCAN's shifts by at most 0.01 eV, or 2% of their mean size. Between gases, such shifts were within about 5% of those of PySCF with all electrons, though each metal had only two or three gases. No larger cell was tried, and no second code has repeated a film.", "lab_check": "Against hydroxyls' measured O 1s shifts in eight crystalline hydroxides and oxyhydroxides, r²SCAN's were 14% (0.16 eV) off on average, mostly too small, which passes our bar of 25%. LAK's and HSE06's were 12% off. In amorphous InGaZnO₄, ZnGa₂O₄ and ZnAl₂O₄, seven separations of O 1s from a metal's line, less the same in that metal's own oxide, were 92% (0.23 eV) off in r²SCAN, which misses that bar, though the sources themselves scatter by 0.1 to 0.3 eV. The shifts of metal–metal bonds in GaSe and InSe had the right sign and were 33% too small, but are too few for a test. No shift at a vacancy or a hydride was checked.", "series": "XPS shifts: added H atoms in amorphous In–Zn oxide (In:Zn = 5:1)", "cell": {"name": "cell 2, site 81", "atoms_with_no_defect": "In60 Zn12 O102", "side_Å": 13.31, "film's_density_g/cm³": 6.63}, "charge": "−1", "hydrogen_is": "H on metal", "atoms_within_4_Å_of_the_defect_or_described_below,_by_their_numbers_in_this_cell,_xyz_in_Å": "H 174: 0.00 0.00 0.00; In 57: -1.44 0.92 0.86; In 4: -0.02 -1.87 0.46; In 30: 0.34 0.38 -2.04; O 81: -0.96 1.82 -1.13; O 93: 0.24 -1.72 -1.69; O 99: -1.41 -0.98 1.84; O 86: 1.83 -1.23 1.32; O 153: 1.96 1.36 -1.04; O 135: 0.16 2.12 1.75; In 45: 0.63 2.96 -0.15; In 11: 3.20 0.31 0.41; O 132: -3.25 0.15 0.04; O 169: -2.04 -2.78 -0.21; In 24: -1.84 -2.52 -2.39; In 10: -3.48 -1.71 0.86", "about_this_form": ["This form came from a search for H on metal, which usually isn't the lowest at this charge: in r²SCAN a hydroxyl beside a metal–metal bond is often lower."], "atoms": [{"line": "O 1s of atom 93", "is": "the most changed O within 4 Å", "neighbours_(and_how_many_O_each_metal_has)": "In at 2.14 Å (5 O), In at 2.18 Å (5 O), In at 2.28 Å (6 O), In at 2.33 Å (6 O)", "from_the_defect_Å": 2.43, "in_the_perfect_film": "In at 2.09 Å (5 O), In at 2.11 Å (5 O), In at 2.35 Å (6 O), In at 2.39 Å (6 O)", "moved_from_there_Å": 0.18, "initial-state_shift_in_r²SCAN_eV": 0.31, "of_which_the_change_from_the_perfect_film_eV": -0.31, "shift_with_the_hole_eV": {"r²SCAN": 0.15, "LAK": 0.17, "HSE06": 0.16}}, {"line": "In 3d of atom 57", "is": "the nearest metal to an H on metal", "neighbours": "O at 2.11, 2.13, 2.14, 2.19 and 2.24 Å; H at 1.92 Å; nearest metal In at 3.07 Å", "from_the_defect_Å": 1.92, "in_the_perfect_film": "O at 2.06, 2.09, 2.10, 2.14 and 2.16 Å; nearest metal Zn at 3.06 Å", "moved_from_there_Å": 0.11, "initial-state_shift_in_r²SCAN_eV": -0.12, "of_which_the_change_from_the_perfect_film_eV": 0.02, "shift_with_the_hole_eV": {"r²SCAN": -0.22, "LAK": -0.25, "HSE06": -0.24}}], "other_atoms_within_4_Å": {"columns": "the atom (and its neighbours), its distance from the defect in Å, its initial-state shift in r²SCAN, and the change in that from the perfect film, in eV", "rows": ["In 4 (5 O and 1 H, was 5 O) 1.92 0.08 -0.04", "In 30 (5 O and 1 H, was 5 O) 2.10 0.23 0.21", "O 81 (In4, was In3) 2.35 -0.08 -0.17", "O 99 (In4, was In3) 2.52 -0.25 -0.26", "O 86 (In3Zn) 2.57 0.09 -0.11", "O 153 (In3Zn) 2.61 0.33 0.02", "O 135 (In3Zn) 2.75 -0.05 -0.02", "In 45 (6 O) 3.03 -0.12 0.01", "In 11 (6 O) 3.24 0.05 0.05", "O 132 (In3) 3.26 -0.20 -0.14", "O 169 (In4) 3.46 -0.02 -0.07", "In 24 (6 O) 3.93 -0.04 -0.15", "In 10 (6 O, was 5 O) 3.98 0.07 -0.18"]}, "initial-state_shifts_in_r²SCAN_of_the_cell's_102_O": {"mean_change_from_the_perfect_film_of_the_8_within_4_Å_eV": -0.13, "greatest_eV": {"here": 0.56, "at_the_same_sites_in_the_perfect_film": 0.62}, "number_over_+0.8_eV": {"here": 0, "at_the_same_sites_in_the_perfect_film": 0}}, "rough_addition_to_the_shifts_beside_the_defect_if_it_were_alone,_with_no_background_or_free_carriers,_as_a_point_charge_in_the_film's_calculated_static_permittivity_eV": -0.16, "mean_seconds_for_one_hole_on_16_vCPUs,_with_the_last_two_starting_from_r²SCAN's_orbitals": {"the start in PBEsol": 240, "r²SCAN": 327, "LAK": 424, "HSE06": 2266}, "run_times": ["r²SCAN ground state, with core levels and field gradients, in VASP, 2 runs (174 to 175 atoms): 627 to 662 s each on 16 vCPUs (AMD EPYC).", "single points with a core hole in r²SCAN, then LAK, then HSE06, in VASP, 2 runs (175 atoms): 2,827 to 3,691 s each on 16 vCPUs (AMD EPYC, Intel Xeon).", "LAK ground state, with core levels and field gradients, in VASP (175 atoms): 511 s on 16 vCPUs (Intel Xeon).", "HSE06 ground state, with core levels and field gradients, in VASP (175 atoms): 4,518 s on 16 vCPUs (Intel Xeon)."]}